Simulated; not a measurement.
{"material": "amorphous Ge₆Te₆₀Se₃₄", "nominal_atomic_percent": {"Ge": 6.0, "Se": 34.0, "Te": 60.0}, "how_its_cells_were_made": "A learned potential (a NEP) cooled 6 melts of about 100 atoms (starting temperature 1200 K) at 0.7 K/ps, under 0.3 GPa, and another, PET-MAD, annealed them. VASP, in r²SCAN+rVV10 without spin, then relaxed each glass's atoms and volume at 0 K. The melts were cooled under a load, which was chosen to bring six trial glasses near their measured densities. So fast a quench leaves more disorder than a real glass has, and the composition may really crystallise or unmix.", "cell": "Number 3 of 6. One cell's values scatter about the glass's.", "atoms_in_the_cell": {"Ge": 6, "Se": 34, "Te": 60}, "structure": {"method": "A learned potential's quench, last relaxed in r²SCAN+rVV10 by our DFT code.", "cubic_cell_side_angstrom": 15.049, "positions_angstrom": {"Ge": [[12.3, 10.78, 11.28], [4.76, 11.86, 0.19], [2.14, 10.83, 1.32], [11.78, 7.63, 0.71], [14.33, 10.67, 14.09], [0.17, 12.95, 9.98]], "Se": [[1.4, 9.34, 3.07], [12.24, 5.47, 10.28], [11.21, 14.67, 7.73], [12.83, 12.21, 13.1], [14.04, 2.55, 14.2], [10.22, 10.49, 0.2], [4.63, 10.0, 5.7], [13.83, 6.35, 3.09], [3.52, 9.92, 14.62], [3.41, 3.24, 7.52], [14.68, 14.84, 11.4], [3.68, 12.36, 2.27], [6.94, 11.28, 0.89], [2.74, 10.03, 9.37], [6.98, 8.36, 13.41], [4.56, 13.72, 13.8], [12.81, 7.53, 6.92], [8.36, 1.77, 13.24], [0.54, 12.25, 0.29], [12.7, 11.69, 2.56], [14.35, 11.13, 5.98], [12.6, 5.44, 1.15], [13.77, 9.02, 0.69], [10.28, 7.29, 13.99], [5.45, 13.49, 5.27], [8.67, 14.51, 10.67], [0.59, 9.58, 12.45], [13.46, 11.56, 9.33], [10.86, 6.44, 4.42], [8.88, 6.34, 5.76], [4.89, 6.29, 12.98], [10.0, 10.56, 10.91], [13.17, 8.57, 11.65], [7.27, 0.02, 1.95]], "Te": [[4.12, 7.81, 7.02], [10.65, 3.47, 7.51], [7.26, 7.34, 0.71], [10.72, 2.3, 4.39], [13.64, 14.77, 5.06], [2.17, 11.59, 11.3], [3.78, 7.89, 11.21], [6.41, 4.73, 8.47], [1.96, 1.54, 4.49], [4.71, 7.34, 1.88], [7.66, 6.56, 10.1], [10.88, 7.61, 10.75], [4.02, 0.97, 2.75], [7.73, 1.37, 7.15], [8.31, 12.15, 6.91], [11.17, 14.85, 10.29], [10.88, 4.68, 13.69], [11.06, 12.3, 6.85], [1.53, 5.77, 0.02], [2.16, 6.47, 5.45], [8.09, 4.1, 14.32], [4.5, 3.9, 12.05], [10.35, 8.45, 2.8], [12.62, 9.88, 4.39], [3.79, 13.43, 9.54], [7.6, 1.72, 9.9], [11.5, 13.79, 3.41], [15.03, 0.68, 0.69], [6.93, 3.54, 3.41], [3.47, 0.84, 10.96], [11.06, 1.61, 13.17], [7.76, 13.6, 4.26], [14.89, 4.44, 6.96], [8.49, 9.3, 6.3], [9.29, 3.37, 2.06], [9.07, 13.74, 0.78], [3.66, 4.15, 5.09], [6.88, 6.3, 4.01], [5.52, 2.33, 14.08], [3.61, 5.37, 9.06], [3.71, 4.76, 1.51], [10.17, 3.86, 10.26], [1.16, 3.75, 13.26], [5.83, 12.82, 11.77], [0.04, 8.35, 7.82], [1.69, 10.88, 5.06], [0.49, 6.0, 9.29], [0.71, 14.16, 3.5], [6.67, 9.58, 4.23], [12.97, 2.36, 2.75], [0.98, 1.57, 10.15], [2.7, 1.71, 0.38], [8.25, 10.7, 13.76], [5.12, 0.73, 6.53], [15.03, 4.12, 3.57], [6.03, 8.74, 9.68], [11.23, 9.01, 8.29], [11.43, 0.28, 0.6], [13.21, 2.47, 7.85], [1.38, 13.66, 7.81]]}}, "density": {"method": "The volume that VASP's r²SCAN+rVV10 gave after the learned potential's quench.", "known_error": "It was about 4% under the measured density in 32 chalcogenide glasses and films.", "g_per_cm3": 5.25}, "thermal_conductivity": {"method": "Calculated by the harmonic theory of Allen and Feldman, in r²SCAN+rVV10 without spin, by our plane-wave PAW DFT code. That relaxed the cell's atoms again at its volume, to 0.003 eV/Å, and found its force constants by perturbation theory, at 300 eV and Γ. They were interpolated to 4×4×4 wavevectors. The long-ranged forces of the Born charges are left out in this cell, where the filled and empty levels at that k-point, which may be a defect's, lie within 0.5 eV, and the levels there are smeared by 0.05 eV. A mode's diffusivity sums its couplings to the others by the heat flux, and we gave that sum's delta function a Gaussian's standard deviation of 0.29 meV, which is four spacings of the lower half of the modes. The modes have Bose–Einstein statistics, and the structure is frozen at every temperature. Anharmonicity, the long free paths of sound waves, any electrons' heat and a film's interfaces are left out.", "known_error": "It usually reads low, and it failed its check on changes. For about 35 chalcogenide glasses and films at room temperature, it gave a median of about 0.75 of the measured value, and 0.6 to 1.15 for eight in ten. Most bulk selenides read about 0.7, as did Ge₂Sb₂Te₅, the best-measured film, while one laboratory's films and two Te-rich glasses mostly read high. It followed the changes among bulk Ge–Ga–Se glasses, but among like tellurides it did worse than assuming none. Other temperatures are unchecked, and many such glasses soften or crystallise below 600 K.", "at_300_k_w_per_m_k": 0.132, "along_x_y_and_z_at_300_k_w_per_m_k": [0.149, 0.133, 0.115], "by_temperature_w_per_m_k": {"100 K": 0.124, "150 K": 0.129, "200 K": 0.131, "250 K": 0.132, "300 K": 0.132, "400 K": 0.133, "500 K": 0.133, "600 K": 0.133}}, "run_times": ["r²SCAN+rVV10 relaxation, perturbation theory and Allen–Feldman sums in our DFT code (100 atoms): 3,611 s on 16 vCPUs (AMD EPYC)."]}